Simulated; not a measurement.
{"formula": "Nb2VSe6", "space_group": "P-1", "property": "plasma frequency and Fermi velocity", "method": {"name": "r²SCAN+rVV10", "program": "The DFT code and BoltzTraP2 26.3.1", "known_error": "In our tests on 28 metals, its plasma frequencies missed the measured ones by 13% in the median and were mostly too high, most of all in the magnets Fe and FeSn, at 1.7 and 2.6 times the measured."}, "notes": ["BoltzTraP2 interpolated the bands from 2130 irreducible k-points. The sums over the Fermi surface are at 300 K, without spin–orbit coupling. The plasma frequency is Drude's, unscreened. All electrons are taken to have one mean free path λ, which isn't calculated. Correlations that make electrons heavier are left out.", "These are the figures of the magnetic order that is given, and can change much with that order.", "The remaining notes are on the crystal's structure and ground state.", "Without a U, r²SCAN+rVV10 can turn an insulating sulfide or selenide with moments into a metal, as r²SCAN did GaV₄S₈ in our tests, though most such metals had no gap in HSE06 either.", "r²SCAN+rVV10 can give a metal moments that are too large, or that the real one lacks, and can choose the wrong order."], "caution": "Some of these results are doubtful; see the notes after them.", "structure": {"cell": {"a": 3.514, "b": 7.555, "c": 8.337, "alpha": 71.64, "beta": 78.08, "gamma": 89.8}, "sites": [["Nb", "2i", 0.3848, 0.685, 0.3005], ["V", "1a", 0, 0, 0], ["Se", "2i", 0.1598, 0.0766, 0.6713], ["Se", "2i", 0.1678, 0.5801, 0.6579], ["Se", "2i", 0.4892, 0.2459, 0.014]], "relaxed_in": "r²SCAN+rVV10", "starting_structure": "a calculated one from the Alexandria database"}, "values": {"plasma_frequency_eV": 0.8, "rms_fermi_velocity_1e5_m_per_s": 1.55, "resistivity_times_mean_free_path_1e-16_ohm_m2": 147, "lowest_plasma_frequency_eV": 0.31, "highest_plasma_frequency_eV": 1.23, "resistivity_times_mean_free_path_along_best_axis_1e-16_ohm_m2": 70.3, "resistivity_times_mean_free_path_along_worst_axis_1e-16_ohm_m2": 700}, "ground_state": {"method": "r²SCAN+rVV10", "program": "dft", "energy_above_hull_meV_per_atom": 32, "magnetic_order": "antiferromagnetic"}, "notes_on_the_results": {"notes": ["The plasma frequency is 1.23 eV at 6° from a, 0.58 at 11° from the normal to the ac plane and 0.31 at 18° from c, with a root mean square of 0.80. On their own k-mesh, these sums have 0.23 states per eV and atom at the Fermi level.", "The resistivity times λ is 70.3 × 10⁻¹⁶ Ω m² at 4° from a, 210 at 18° from the normal to the ac plane and 700 at 17° from [1−1−1], with a harmonic mean of 147.", "In this method it has few carriers, whose number rests on a slight overlap of the bands, so these figures are only rough.", "The remaining notes are on the crystal's structure and ground state.", "The crystal's relaxation began in space group C2/m with 9 atoms in the primitive cell, and didn't keep that symmetry.", "Against the structure on which the magnetic orders were first compared, the lowest one's relaxation strains the crystal by up to 1.8% and shifts atoms by up to 0.18 Å."]}, "run_times": {"this_property": ["r²SCAN+rVV10 single point with band energies, 11 runs (18 atoms, 320 k-points, spin-polarised): from 99 s (bands at 532 k-points) to 3.5 min (bands at 320 k-points) on 16 vCPUs (AMD EPYC), summing to 29 min.", "BoltzTraP2, band interpolation and Boltzmann transport, 4 runs (18 atoms, 10 bands): from 3 s (106 irreducible k-points) to 24 s (2,130 irreducible k-points) on 4 vCPUs (AMD EPYC), summing to 36 s.", "Together these used 7.8 vCPU-hours."]}}